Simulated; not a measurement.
{"formula": "BaZrF6", "space_group": "P2_1/c", "property": "band gap", "method": {"name": "HSE06, without phonons or spin–orbit coupling, but for the values that name the coupling", "program": "dft"}, "notes": ["Coordinates of k are in the reciprocal axes of the conventional cell."], "values": {"band_gap_eV": 8.79, "gap_type": "indirect, but nearly direct", "valence_top_at": "Γ", "conduction_bottom_at": "zone-boundary point k = (0.5, 0, 0)", "least_direct_gap_eV": 8.82, "least_direct_gap_at": "zone-boundary point k = (0.5, 0, 0)", "band_gap_with_spin_orbit_eV": 8.79}, "structure": {"cell": {"a": 6.527, "b": 9.502, "c": 9.199, "beta": 127.25}, "sites": [["Ba", "4e", 0.0892, 0.181, 0.3618], ["Zr", "4e", 0.3802, 0.5362, 0.6355], ["F", "4e", 0.0485, 0.0316, 0.8855], ["F", "4e", 0.1803, 0.719, 0.5302], ["F", "4e", 0.228, 0.04, 0.6777], ["F", "4e", 0.3371, 0.1551, 0.2106], ["F", "4e", 0.426, 0.6041, 0.8595], ["F", "4e", 0.483, 0.6234, 0.4707]], "relaxed_in": "r²SCAN", "starting_structure": "a measured one from the Crystallography Open Database"}, "ground_state": {"method": "r²SCAN", "program": "dft", "energy_above_hull_meV_per_atom": 0, "band_gap_eV": 7.26, "magnetic_order": "none"}, "notes_on_the_results": {"notes": ["Spin–orbit coupling doesn't change the gap in r²SCAN on this structure, and so is taken not to change HSE06's."], "on_the_method": {"known_error": "In our tests on 19 halides to which it gave over 6 eV, HSE06 was 2 eV narrower than the measured gap on average."}}, "run_times": {"this_property": ["HSE06 single point with band energies (32 atoms, 12 k-points, bands at 2 k-points): 27 s on 16 vCPUs (AMD EPYC).", "r²SCAN+SOC single point with band energies (32 atoms, 24 k-points, with a search for the band edges over many further k-points): 28 s on 16 vCPUs (AMD EPYC).", "Together these used 15 vCPU-minutes.", "Of these, the runs added for a study of the band edges with spin–orbit coupling (methods run: r²SCAN+SOC) used 7.5 vCPU-minutes.", "A calculation may also rest on runs that weren't added for it."]}}